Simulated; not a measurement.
{"material": "NbPd₃ on GaP(001)", "family": "metallic compounds on III–V and II–VI semiconductors", "design": {"semiconductor": "GaP", "face": "(001)", "contact": "NbPd3"}, "name": "NbPd₃ on GaP(001)", "semiconductor": "GaP", "semiconductor_face": "(001)", "contact": "NbPd3", "contact_structure": "relaxed from COD 1538101", "contact_space_group": "I4/mmm", "spin": "none, so any magnetic order is left out", "terminating_element": null, "segregated_element": null, "method": "Periodic cells of alternating semiconductor and contact, each with two interfaces and its own orientation of the contact, which takes the strain. The learned potential PET-MAD chose each cell's endings and arrangement. Our DFT code then relaxed all but the semiconductor's middle in r²SCAN (PAW, 480 eV). A barrier joins r²SCAN's Fermi level to the bulk's HSE06 band edges through the electrostatic potential in that middle, with spin–orbit coupling in the valence edge. It and the interface energy are means of the cell's two interfaces. The interface energy is against the bulk semiconductor and the strained contact, whose strain energy is the learned potential's, at the chemical potentials given, which are in the middle of any range that is left free, and against the pure element for any added atoms. That with no reservoir has each cell at the potentials that favour it least, of those that the two crystals allow. A relaxation has settled once its forces are under 0.12 eV/Å and the next step promises under 0.03 eV, or once they are under 0.35 eV/Å and two steps have gained under 0.03 eV.", "check_against_measurements": {"summary": "This method failed its comparison with measurements on such contacts. Against 47 published barriers of cleanly laid contacts on III–V crystals, nearly all pure metals and two on an antimony-covered face, it was 0.30 eV off (root mean square), and 0.19 eV too low on average. The difference between two contacts on one crystal was 0.22 eV off, which is worse than the 0.17 eV of predicting none, though the difference between two semiconductors under one metal did beat that. These compounds, the ordered alloys and interface energies are unchecked. So these values are this method's, and aren't known to be a real contact's.", "properties": {}}, "notes": ["every interface is clean and at 0 K; the search lets the outer 3 to 4 Å of each crystal mix, which for a reactive metal can take up most or all of the contact, as that may be only 11 Å thick", "the search is short and can miss the lowest arrangement, and the barriers have no image lowering or band bending", "the k-mesh is shifted to leave out the zone's centre, so states at a band's very edge aren't sampled; a negative barrier means that the Fermi level lies in the band, and its size is rough", "VASP supplied the band edges' small steps from the k-mesh to the true extrema, and the spin–orbit shift"], "caution": "Some of these results are doubtful; see the notes after them.", "electron_barrier_eV": 1.15, "hole_barrier_eV": 1.09, "hse06_band_gap_eV": 2.23, "interface_energy_J_per_m2": 0.58, "interface_energy_with_no_reservoir_J_per_m2": 1.12, "values_are": "means over the cells", "cells_without_a_result": 0, "barrier_standard_error_eV": 0.08, "barrier_standard_error_is": "from the 0.14 eV by which such a contact's cells usually scatter", "chemical_potentials_against_the_elements_eV": {"Ga": -0.53, "P": -0.53, "Nb": -0.89, "Pd": -0.3}, "cells": [{"contact_face": "(001)", "contact_strains_percent": [-1.2, -1.2], "area_angstrom2": 59.4, "formula": "Ga32Nb12P36Pd44", "electron_barrier_eV": 1.09, "hole_barrier_eV": 1.15, "interface_energy_J_per_m2": 0.43, "k_mesh": [4, 4, 1], "largest_force_eV_per_angstrom": 0.029, "relaxation_settled": true, "thickest_mixed_layer_angstrom": 0.0, "contact_atoms": 56, "contact_atoms_over_3.6_angstrom_from_the_semiconductors": 32, "structure_from_the_learned_potential": {"lattice_angstrom": [[7.707, 0.0, 0.0], [0.0, 7.707, 0.0], [-3.855, -0.003, 37.094]], "species": ["Nb", "Nb", "Nb", "Nb", "Pd", "Pd", "Pd", "Pd", "Pd", "Pd", "Pd", "Pd", "Pd", "Pd", "Pd", "Pd", "P", "P", "P", "P", "Ga", "Ga", "Ga", "Ga", "P", "P", "P", "P", "Ga", "Ga", "Ga", "Ga", "P", "P", "P", "P", "Ga", "Ga", "Ga", "Ga", "P", "P", "P", "P", "Ga", "Ga", "Ga", "Ga", "P", "P", "P", "P", "Ga", "Ga", "Ga", "Ga", "P", "P", "P", "P", "Ga", "Ga", "Ga", "Ga", "P", "P", "P", "P", "Ga", "Ga", "Ga", "Ga", "P", "P", "P", "P", "Ga", "Ga", "Ga", "Ga", "P", "P", "P", "P", "Pd", "Pd", "Pd", "Pd", "Pd", "Pd", "Pd", "Pd", "Pd", "Pd", "Pd", "Pd", "Nb", "Nb", "Nb", "Nb", "Pd", "Pd", "Pd", "Pd", "Pd", "Pd", "Pd", "Pd", "Pd", "Pd", "Pd", "Pd", "Nb", "Nb", "Nb", "Nb", "Pd", "Pd", "Pd", "Pd", "Pd", "Pd", "Pd", "Pd"], "cartesian_positions_angstrom": [[1.931, 7.702, -13.833], [5.785, 3.848, -13.833], [1.931, 3.848, -13.834], [5.784, 7.702, -13.834], [0.005, 5.776, -13.745], [3.859, 5.776, -13.745], [0.005, 1.923, -13.745], [3.859, 1.923, -13.745], [1.933, 5.77, -11.84], [1.933, 1.921, -11.84], [5.787, 5.775, -11.84], [5.787, 1.916, -11.84], [0.009, 7.701, -11.702], [3.863, 3.848, -11.702], [3.858, 7.701, -11.702], [7.712, 3.848, -11.702], [3.857, 5.776, -10.278], [0.003, 5.776, -10.278], [3.857, 1.922, -10.278], [0.003, 1.922, -10.278], [5.783, 5.778, -8.849], [5.784, 1.925, -8.849], [1.93, 5.778, -8.849], [1.93, 1.925, -8.849], [5.781, 3.851, -7.494], [5.781, -0.003, -7.494], [1.928, -0.003, -7.494], [1.928, 3.851, -7.494], [3.855, 3.854, -6.126], [3.855, 0.001, -6.126], [0.001, 3.854, -6.126], [0.001, 0.001, -6.126], [3.854, 5.781, -4.769], [3.854, 1.927, -4.769], [0.0, 5.781, -4.769], [0.0, 1.927, -4.769], [5.781, 1.927, -3.406], [5.781, 5.781, -3.406], [1.927, 1.927, -3.406], [1.927, 5.781, -3.406], [5.781, 3.854, -2.044], [5.781, 0.0, -2.044], [1.927, 3.854, -2.044], [1.927, 0.0, -2.044], [0.0, 0.0, -0.681], [0.0, 3.854, -0.681], [3.854, 0.0, -0.681], [3.854, 3.854, -0.681], [0.0, 1.927, 0.681], [0.0, 5.781, 0.681], [3.854, 1.927, 0.681], [3.854, 5.781, 0.681], [1.927, 5.781, 2.044], [1.927, 1.927, 2.044], [5.781, 5.781, 2.044], [5.781, 1.927, 2.044], [1.927, 0.0, 3.406], [1.927, 3.854, 3.406], [5.781, 0.0, 3.406], [5.781, 3.854, 3.406], [3.854, 3.854, 4.769], [3.854, 0.0, 4.769], [7.708, 3.854, 4.769], [7.708, 0.0, 4.769], [3.85, 5.78, 6.135], [3.851, 1.926, 6.135], [7.708, 5.78, 6.135], [7.707, 1.926, 6.136], [5.779, 5.781, 7.488], [5.78, 1.927, 7.489], [1.926, 1.927, 7.491], [1.926, 5.781, 7.492], [1.926, 3.853, 8.86], [5.78, 3.854, 8.858], [1.926, 7.707, 8.86], [5.779, 7.706, 8.858], [3.853, 3.849, 10.214], [3.853, 7.703, 10.214], [-0.002, 3.849, 10.214], [-0.002, 7.703, 10.214], [3.858, 5.776, 11.64], [0.004, 1.923, 11.64], [3.858, 1.923, 11.64], [0.004, 5.776, 11.64], [1.932, 1.919, 13.061], [1.932, 5.774, 13.061], [5.786, 5.773, 13.061], [5.786, 1.921, 13.061], [3.861, 7.702, 13.201], [3.859, 3.849, 13.201], [0.007, 3.849, 13.201], [0.005, 7.702, 13.201], [0.003, 5.776, 15.105], [3.857, 1.923, 15.105], [3.857, 5.776, 15.105], [0.003, 1.923, 15.105], [1.93, -0.004, 15.203], [1.93, 3.85, 15.203], [5.783, 3.85, 15.203], [5.783, -0.004, 15.203], [1.932, 5.777, 17.179], [1.932, 1.923, 17.179], [5.786, 5.777, 17.179], [5.786, 1.923, 17.179], [3.859, 7.703, 17.187], [3.859, 3.849, 17.187], [0.005, 7.703, 17.187], [0.005, 3.849, 17.187], [1.93, -0.004, 19.227], [1.93, 3.849, 19.227], [5.784, -0.004, 19.227], [5.784, 3.849, 19.227], [0.004, 1.921, 19.232], [0.004, 5.775, 19.232], [3.858, 1.921, 19.232], [3.858, 5.775, 19.232], [0.006, 7.701, 21.278], [0.006, 3.848, 21.278], [3.86, 7.701, 21.278], [3.86, 3.848, 21.278], [1.933, 1.921, 21.271], [1.933, 5.774, 21.271], [5.786, 1.92, 21.271], [5.786, 5.774, 21.271]]}, "structure_relaxed_in_r2scan": {"lattice_angstrom": [[7.707, 0.0, 0.0], [0.0, 7.707, 0.0], [-3.852, -0.005, 37.105]], "species": ["Nb", "Nb", "Nb", "Nb", "Pd", "Pd", "Pd", "Pd", "Pd", "Pd", "Pd", "Pd", "Pd", "Pd", "Pd", "Pd", "P", "P", "P", "P", "Ga", "Ga", "Ga", "Ga", "P", "P", "P", "P", "Ga", "Ga", "Ga", "Ga", "P", "P", "P", "P", "Ga", "Ga", "Ga", "Ga", "P", "P", "P", "P", "Ga", "Ga", "Ga", "Ga", "P", "P", "P", "P", "Ga", "Ga", "Ga", "Ga", "P", "P", "P", "P", "Ga", "Ga", "Ga", "Ga", "P", "P", "P", "P", "Ga", "Ga", "Ga", "Ga", "P", "P", "P", "P", "Ga", "Ga", "Ga", "Ga", "P", "P", "P", "P", "Pd", "Pd", "Pd", "Pd", "Pd", "Pd", "Pd", "Pd", "Pd", "Pd", "Pd", "Pd", "Nb", "Nb", "Nb", "Nb", "Pd", "Pd", "Pd", "Pd", "Pd", "Pd", "Pd", "Pd", "Pd", "Pd", "Pd", "Pd", "Nb", "Nb", "Nb", "Nb", "Pd", "Pd", "Pd", "Pd", "Pd", "Pd", "Pd", "Pd"], "cartesian_positions_angstrom": [[1.93, 7.706, -13.835], [5.784, 3.852, -13.835], [1.93, 3.852, -13.835], [5.784, 7.706, -13.835], [0.003, 5.78, -13.733], [3.857, 5.78, -13.733], [0.003, 1.926, -13.733], [3.857, 1.926, -13.733], [1.93, 5.778, -11.842], [1.93, 1.925, -11.842], [5.783, 5.779, -11.842], [5.783, 1.925, -11.842], [0.003, 7.706, -11.672], [3.857, 3.852, -11.672], [3.856, 7.706, -11.672], [7.71, 3.852, -11.672], [3.856, 5.779, -10.253], [0.002, 5.779, -10.253], [3.856, 1.925, -10.253], [0.002, 1.925, -10.253], [5.782, 5.78, -8.861], [5.782, 1.927, -8.861], [1.929, 5.78, -8.861], [1.929, 1.927, -8.861], [5.782, 3.854, -7.506], [5.782, -0.0, -7.506], [1.928, -0.0, -7.506], [1.928, 3.854, -7.506], [3.855, 3.854, -6.141], [3.855, -0.0, -6.141], [0.001, 3.854, -6.141], [0.001, -0.0, -6.141], [3.854, 5.781, -4.769], [3.854, 1.927, -4.769], [0.0, 5.781, -4.769], [0.0, 1.927, -4.769], [5.781, 1.927, -3.406], [5.781, 5.781, -3.406], [1.927, 1.927, -3.406], [1.927, 5.781, -3.406], [5.781, 3.854, -2.044], [5.781, 0.0, -2.044], [1.927, 3.854, -2.044], [1.927, 0.0, -2.044], [0.0, 0.0, -0.681], [0.0, 3.854, -0.681], [3.854, 0.0, -0.681], [3.854, 3.854, -0.681], [0.0, 1.927, 0.681], [0.0, 5.781, 0.681], [3.854, 1.927, 0.681], [3.854, 5.781, 0.681], [1.927, 5.781, 2.044], [1.927, 1.927, 2.044], [5.781, 5.781, 2.044], [5.781, 1.927, 2.044], [1.927, 0.0, 3.406], [1.927, 3.854, 3.406], [5.781, 0.0, 3.406], [5.781, 3.854, 3.406], [3.854, 3.854, 4.769], [3.854, 0.0, 4.769], [7.708, 3.854, 4.769], [7.708, 0.0, 4.769], [3.853, 5.78, 6.135], [3.854, 1.927, 6.135], [7.708, 5.78, 6.135], [7.708, 1.927, 6.135], [5.781, 5.778, 7.504], [5.781, 1.925, 7.505], [1.927, 1.925, 7.506], [1.927, 5.778, 7.506], [1.928, 3.851, 8.87], [5.782, 3.851, 8.869], [1.928, 7.705, 8.87], [5.782, 7.705, 8.869], [3.855, 3.849, 10.225], [3.855, 7.703, 10.225], [0.001, 3.849, 10.225], [0.001, 7.703, 10.225], [3.857, 5.776, 11.617], [0.004, 1.922, 11.617], [3.857, 1.922, 11.617], [0.004, 5.776, 11.617], [1.931, 1.921, 13.035], [1.931, 5.775, 13.035], [5.784, 5.775, 13.035], [5.784, 1.921, 13.035], [3.858, 7.702, 13.205], [3.858, 3.848, 13.205], [0.004, 3.848, 13.205], [0.004, 7.702, 13.205], [0.004, 5.774, 15.095], [3.857, 1.921, 15.095], [3.857, 5.774, 15.095], [0.004, 1.921, 15.095], [1.931, -0.006, 15.198], [1.931, 3.848, 15.198], [5.785, 3.848, 15.198], [5.785, -0.006, 15.198], [1.931, 5.774, 17.176], [1.931, 1.92, 17.176], [5.784, 5.774, 17.176], [5.784, 1.92, 17.176], [3.858, 7.701, 17.185], [3.858, 3.847, 17.185], [0.004, 7.701, 17.185], [0.004, 3.847, 17.185], [1.931, -0.006, 19.232], [1.931, 3.847, 19.232], [5.785, -0.006, 19.232], [5.785, 3.847, 19.232], [0.004, 1.92, 19.234], [0.004, 5.774, 19.234], [3.858, 1.92, 19.234], [3.858, 5.774, 19.234], [0.004, 7.701, 21.29], [0.004, 3.847, 21.29], [3.858, 7.701, 21.29], [3.858, 3.847, 21.29], [1.931, 1.92, 21.281], [1.931, 5.774, 21.281], [5.785, 1.92, 21.281], [5.785, 5.774, 21.281]]}}, {"contact_face": "(100)", "contact_strains_percent": [-1.2, -4.0], "area_angstrom2": 59.4, "formula": "Ga33Nb12P36Pd43", "electron_barrier_eV": 1.12, "hole_barrier_eV": 1.11, "interface_energy_J_per_m2": 0.39, "rough_electron_barriers_at_the_semiconductors_upper_and_lower_faces_from_the_field_in_its_middle_eV": [1.0, 1.24], "k_mesh": [4, 4, 1], "largest_force_eV_per_angstrom": 0.033, "relaxation_settled": true, "thickest_mixed_layer_angstrom": 0.4, "contact_atoms": 55, "contact_atoms_over_3.6_angstrom_from_the_semiconductors": 30, "structure_from_the_learned_potential": {"lattice_angstrom": [[7.707, 0.0, 0.0], [0.0, 7.707, 0.0], [1.926, -1.933, 37.044]], "species": ["Pd", "Pd", "Pd", "Pd", "Nb", "Nb", "Pd", "Pd", "Ga", "Pd", "Nb", "Pd", "Pd", "Pd", "Pd", "Pd", "P", "P", "P", "P", "Ga", "Ga", "Ga", "Ga", "P", "P", "P", "P", "Ga", "Ga", "Ga", "Ga", "P", "P", "P", "P", "Ga", "Ga", "Ga", "Ga", "P", "P", "P", "P", "Ga", "Ga", "Ga", "Ga", "P", "P", "P", "P", "Ga", "Ga", "Ga", "Ga", "P", "P", "P", "P", "Ga", "Ga", "Ga", "Ga", "P", "P", "P", "P", "Ga", "Ga", "Ga", "Ga", "P", "P", "P", "P", "Ga", "Ga", "Ga", "Ga", "P", "P", "P", "P", "Pd", "Pd", "Pd", "Pd", "Pd", "Pd", "Pd", "Nb", "Pd", "Pd", "Pd", "Pd", "Nb", "Nb", "Pd", "Pd", "Pd", "Pd", "Nb", "Nb", "Pd", "Pd", "Pd", "Pd", "Pd", "Pd", "Nb", "Nb", "Pd", "Pd", "Pd", "Pd", "Pd", "Pd", "Nb", "Nb", "Pd", "Pd", "Pd", "Pd"], "cartesian_positions_angstrom": [[7.688, 5.78, -13.866], [3.885, 5.78, -13.868], [1.933, 3.826, -13.916], [1.934, 7.731, -13.915], [3.878, 1.924, -13.829], [7.696, 1.924, -13.83], [5.788, 7.71, -13.812], [5.788, 3.849, -13.809], [1.936, 5.778, -12.183], [1.931, 1.924, -11.902], [5.784, 5.777, -11.807], [5.784, 1.921, -11.826], [0.068, 7.628, -11.736], [0.07, 3.93, -11.737], [3.8, 3.927, -11.736], [3.796, 7.627, -11.734], [0.024, 1.928, -10.365], [3.834, 1.926, -10.364], [7.695, 5.78, -10.169], [3.868, 5.778, -10.169], [5.784, 1.925, -8.93], [1.929, 1.925, -8.913], [5.781, 5.778, -8.75], [1.927, 5.779, -8.763], [5.781, 3.817, -7.498], [5.782, 0.033, -7.499], [1.928, 3.823, -7.492], [1.928, 0.027, -7.492], [3.858, 3.846, -6.125], [3.859, 0.009, -6.125], [-0.002, 3.847, -6.126], [-0.001, 0.009, -6.125], [3.854, 5.781, -4.769], [3.854, 1.927, -4.769], [0.0, 5.781, -4.769], [0.0, 1.927, -4.769], [5.781, 1.927, -3.406], [5.781, 5.781, -3.406], [1.927, 1.927, -3.406], [1.927, 5.781, -3.406], [5.781, 3.854, -2.044], [5.781, 0.0, -2.044], [1.927, 3.854, -2.044], [1.927, 0.0, -2.044], [0.0, 0.0, -0.681], [0.0, 3.854, -0.681], [3.854, 0.0, -0.681], [3.854, 3.854, -0.681], [0.0, 1.927, 0.681], [0.0, 5.781, 0.681], [3.854, 1.927, 0.681], [3.854, 5.781, 0.681], [1.927, 5.781, 2.044], [1.927, 1.927, 2.044], [5.781, 5.781, 2.044], [5.781, 1.927, 2.044], [1.927, 0.0, 3.406], [1.927, 3.854, 3.406], [5.781, 0.0, 3.406], [5.781, 3.854, 3.406], [3.854, 3.854, 4.769], [3.854, 0.0, 4.769], [7.708, 3.854, 4.769], [7.708, 0.0, 4.769], [3.852, 5.778, 6.136], [3.853, 1.927, 6.136], [7.706, 5.778, 6.14], [7.706, 1.928, 6.14], [1.929, 1.933, 7.489], [1.929, 5.775, 7.489], [5.777, 5.775, 7.49], [5.777, 1.934, 7.49], [5.767, 7.707, 8.851], [1.939, 7.707, 8.852], [1.938, 3.853, 8.87], [5.769, 3.853, 8.872], [-0.0, 7.704, 10.153], [0.001, 3.85, 10.182], [3.854, 7.703, 10.223], [3.853, 3.848, 10.251], [0.001, 5.784, 11.607], [-0.001, 1.914, 11.608], [3.857, 5.793, 11.679], [3.856, 1.905, 11.68], [1.922, 5.759, 13.06], [1.922, 1.934, 13.062], [5.79, 5.758, 13.063], [5.79, 1.936, 13.064], [3.856, 3.848, 13.049], [0.001, 7.702, 13.133], [3.858, 7.701, 13.143], [0.007, 3.848, 13.215], [3.858, 1.919, 15.144], [3.857, 5.777, 15.145], [0.003, 1.873, 15.154], [0.003, 5.823, 15.155], [1.948, 7.7, 15.133], [5.764, 7.7, 15.135], [5.814, 3.848, 15.145], [1.899, 3.848, 15.145], [0.002, 7.703, 17.171], [3.856, 7.703, 17.129], [0.004, 3.847, 17.094], [3.857, 3.848, 17.184], [1.933, 5.774, 17.155], [5.784, 5.773, 17.155], [1.933, 1.924, 17.155], [5.783, 1.925, 17.156], [5.776, 3.848, 19.162], [1.938, 3.848, 19.162], [5.799, 7.7, 19.167], [1.918, 7.7, 19.167], [0.005, 1.922, 19.168], [3.859, 1.9, 19.163], [0.005, 5.775, 19.168], [3.859, 5.797, 19.163], [3.858, 7.701, 21.166], [0.004, 7.702, 21.193], [3.86, 3.846, 21.151], [0.006, 3.846, 21.209], [5.796, 5.768, 21.176], [1.924, 5.768, 21.176], [5.796, 1.928, 21.177], [1.924, 1.928, 21.177]]}, "structure_relaxed_in_r2scan": {"lattice_angstrom": [[7.707, 0.0, 0.0], [0.0, 7.707, 0.0], [1.93, -1.933, 37.051]], "species": ["Pd", "Pd", "Pd", "Pd", "Nb", "Nb", "Pd", "Pd", "Ga", "Pd", "Nb", "Pd", "Pd", "Pd", "Pd", "Pd", "P", "P", "P", "P", "Ga", "Ga", "Ga", "Ga", "P", "P", "P", "P", "Ga", "Ga", "Ga", "Ga", "P", "P", "P", "P", "Ga", "Ga", "Ga", "Ga", "P", "P", "P", "P", "Ga", "Ga", "Ga", "Ga", "P", "P", "P", "P", "Ga", "Ga", "Ga", "Ga", "P", "P", "P", "P", "Ga", "Ga", "Ga", "Ga", "P", "P", "P", "P", "Ga", "Ga", "Ga", "Ga", "P", "P", "P", "P", "Ga", "Ga", "Ga", "Ga", "P", "P", "P", "P", "Pd", "Pd", "Pd", "Pd", "Pd", "Pd", "Pd", "Nb", "Pd", "Pd", "Pd", "Pd", "Nb", "Nb", "Pd", "Pd", "Pd", "Pd", "Nb", "Nb", "Pd", "Pd", "Pd", "Pd", "Pd", "Pd", "Nb", "Nb", "Pd", "Pd", "Pd", "Pd", "Pd", "Pd", "Nb", "Nb", "Pd", "Pd", "Pd", "Pd"], "cartesian_positions_angstrom": [[7.686, 5.781, -13.879], [3.876, 5.781, -13.88], [1.927, 3.836, -13.915], [1.927, 7.726, -13.915], [3.86, 1.927, -13.838], [7.702, 1.927, -13.838], [5.781, 7.703, -13.83], [5.781, 3.859, -13.83], [1.927, 5.781, -12.185], [1.927, 1.927, -11.933], [5.781, 5.781, -11.902], [5.781, 1.927, -11.854], [0.052, 7.639, -11.735], [0.052, 3.923, -11.735], [3.803, 3.923, -11.735], [3.803, 7.639, -11.735], [0.029, 1.927, -10.367], [3.825, 1.927, -10.367], [7.711, 5.781, -10.184], [3.85, 5.781, -10.184], [5.78, 1.927, -8.961], [1.927, 1.927, -8.913], [5.78, 5.781, -8.789], [1.927, 5.781, -8.779], [5.781, 3.818, -7.513], [5.781, 0.037, -7.514], [1.927, 3.828, -7.492], [1.927, 0.027, -7.492], [3.86, 3.846, -6.137], [3.86, 0.007, -6.137], [-0.006, 3.846, -6.137], [-0.006, 0.007, -6.137], [3.854, 5.781, -4.769], [3.854, 1.927, -4.769], [0.0, 5.781, -4.769], [0.0, 1.927, -4.769], [5.781, 1.927, -3.406], [5.781, 5.781, -3.406], [1.927, 1.927, -3.406], [1.927, 5.781, -3.406], [5.781, 3.854, -2.044], [5.781, 0.0, -2.044], [1.927, 3.854, -2.044], [1.927, 0.0, -2.044], [0.0, 0.0, -0.681], [0.0, 3.854, -0.681], [3.854, 0.0, -0.681], [3.854, 3.854, -0.681], [0.0, 1.927, 0.681], [0.0, 5.781, 0.681], [3.854, 1.927, 0.681], [3.854, 5.781, 0.681], [1.927, 5.781, 2.044], [1.927, 1.927, 2.044], [5.781, 5.781, 2.044], [5.781, 1.927, 2.044], [1.927, 0.0, 3.406], [1.927, 3.854, 3.406], [5.781, 0.0, 3.406], [5.781, 3.854, 3.406], [3.854, 3.854, 4.769], [3.854, 0.0, 4.769], [7.708, 3.854, 4.769], [7.708, 0.0, 4.769], [3.855, 5.778, 6.137], [3.855, 1.929, 6.137], [7.709, 5.778, 6.143], [7.709, 1.929, 6.143], [1.932, 1.93, 7.505], [1.932, 5.774, 7.505], [5.778, 5.774, 7.505], [5.778, 1.93, 7.505], [5.761, 7.705, 8.861], [1.95, 7.705, 8.861], [1.946, 3.851, 8.884], [5.765, 3.851, 8.884], [0.002, 7.704, 10.153], [0.002, 3.85, 10.195], [3.855, 7.704, 10.256], [3.856, 3.85, 10.279], [0.002, 5.798, 11.587], [0.002, 1.902, 11.587], [3.856, 5.793, 11.67], [3.856, 1.906, 11.67], [1.911, 5.777, 13.041], [1.911, 1.92, 13.041], [5.802, 5.776, 13.041], [5.802, 1.921, 13.041], [3.856, 3.849, 13.035], [0.002, 7.702, 13.16], [3.857, 7.702, 13.155], [0.004, 3.849, 13.243], [3.857, 1.908, 15.139], [3.857, 5.788, 15.139], [0.003, 1.878, 15.161], [0.003, 5.818, 15.161], [1.955, 7.702, 15.139], [5.758, 7.702, 15.139], [5.808, 3.848, 15.138], [1.906, 3.848, 15.138], [0.003, 7.702, 17.192], [3.857, 7.702, 17.138], [0.003, 3.848, 17.108], [3.857, 3.848, 17.192], [1.932, 5.77, 17.156], [5.782, 5.77, 17.156], [1.932, 1.926, 17.156], [5.782, 1.926, 17.156], [5.772, 3.848, 19.164], [1.942, 3.848, 19.164], [5.787, 7.702, 19.184], [1.927, 7.702, 19.184], [0.004, 1.923, 19.167], [3.857, 1.903, 19.176], [0.004, 5.773, 19.167], [3.857, 5.793, 19.176], [3.857, 7.702, 21.17], [0.004, 7.702, 21.176], [3.857, 3.848, 21.166], [0.004, 3.848, 21.198], [5.797, 5.767, 21.178], [1.917, 5.767, 21.178], [5.797, 1.929, 21.178], [1.917, 1.929, 21.178]]}}, {"contact_face": "(001)", "contact_strains_percent": [-1.2, -1.2], "area_angstrom2": 74.3, "formula": "Ga40Nb15P38Pd57", "electron_barrier_eV": 1.24, "hole_barrier_eV": 0.99, "interface_energy_J_per_m2": 0.93, "rough_electron_barriers_at_the_semiconductors_upper_and_lower_faces_from_the_field_in_its_middle_eV": [1.43, 1.05], "depth_of_the_deepest_atom_whose_bonding_differs_from_the_bulks_angstrom": 5.4, "k_mesh": [4, 4, 1], "largest_force_eV_per_angstrom": 0.06, "relaxation_settled": true, "thickest_mixed_layer_angstrom": 3.1, "contact_atoms": 72, "contact_atoms_over_3.6_angstrom_from_the_semiconductors": 42, "structure_from_the_learned_potential": {"lattice_angstrom": [[3.854, 7.707, 0.0], [-7.707, 3.854, 0.0], [1.666, -3.8, 35.507]], "species": ["Nb", "Nb", "Nb", "Nb", "Nb", "Pd", "Pd", "Pd", "Pd", "Pd", "P", "P", "Pd", "Pd", "Pd", "Pd", "Pd", "Pd", "Pd", "Pd", "P", "Pd", "Ga", "Ga", "Ga", "Ga", "Ga", "Pd", "Pd", "P", "P", "P", "P", "P", "Ga", "Ga", "Ga", "Ga", "Ga", "P", "P", "P", "P", "P", "Ga", "Ga", "Ga", "Ga", "Ga", "P", "P", "P", "P", "P", "Ga", "Ga", "Ga", "Ga", "Ga", "P", "P", "P", "P", "P", "Ga", "Ga", "Ga", "Ga", "Ga", "P", "P", "P", "P", "P", "Ga", "Ga", "Ga", "Ga", "Ga", "P", "P", "P", "P", "P", "Ga", "Ga", "Ga", "Ga", "Ga", "P", "P", "P", "P", "P", "Ga", "Ga", "Pd", "Ga", "Ga", "Ga", "Pd", "Pd", "Pd", "Pd", "Pd", "Pd", "Pd", "Pd", "Pd", "Pd", "Pd", "Pd", "Pd", "Nb", "Pd", "Nb", "Nb", "Nb", "Nb", "Pd", "Pd", "Pd", "Pd", "Pd", "Pd", "Pd", "Pd", "Pd", "Pd", "Pd", "Pd", "Pd", "Pd", "Pd", "Pd", "Nb", "Nb", "Nb", "Nb", "Nb", "Pd", "Pd", "Pd", "Pd", "Pd", "Pd", "Pd", "Pd", "Pd", "Pd"], "cartesian_positions_angstrom": [[-4.027, 3.006, -13.218], [-3.306, 8.393, -13.272], [2.161, 7.619, -13.243], [-6.332, 6.15, -13.205], [-0.927, 5.346, -13.17], [-1.256, 2.696, -13.17], [-6.834, 3.55, -13.135], [-3.638, 5.69, -13.127], [1.777, 5.02, -13.101], [-0.562, 7.983, -13.094], [-1.901, 9.668, -11.67], [-2.598, 1.463, -11.528], [-4.837, 7.268, -11.198], [0.211, 3.898, -11.145], [-5.301, 4.526, -11.108], [-2.502, 4.086, -11.144], [-2.083, 6.862, -11.121], [0.718, 6.546, -11.059], [-4.22, 9.961, -10.952], [-0.319, 1.235, -10.892], [-3.717, 5.704, -9.843], [-0.34, 8.786, -9.825], [-0.846, 5.555, -9.161], [-6.548, 5.8, -9.012], [-2.509, 9.999, -9.044], [2.016, 5.812, -8.981], [-1.804, 1.823, -8.875], [-3.895, 3.604, -8.746], [-3.65, 7.803, -8.573], [-1.389, 7.642, -8.022], [-1.765, 3.872, -7.633], [1.761, 3.845, -7.65], [-5.925, 4.02, -7.495], [1.981, 7.654, -7.457], [0.034, 7.719, -6.141], [-3.823, 3.869, -6.16], [-3.999, 7.701, -6.132], [-0.046, -0.011, -6.065], [-0.006, 3.849, -6.072], [-3.854, 1.927, -4.769], [-3.854, 5.781, -4.769], [-3.854, 9.634, -4.769], [0.0, 1.927, -4.769], [0.0, 5.781, -4.769], [1.927, 5.781, -3.406], [-1.927, 1.927, -3.406], [-1.927, 5.781, -3.406], [-1.927, 9.634, -3.406], [-5.781, 5.781, -3.406], [1.927, 7.708, -2.044], [-1.927, 3.854, -2.044], [-1.927, 7.708, -2.044], [-5.781, 3.854, -2.044], [1.927, 3.854, -2.044], [-3.854, 7.708, -0.681], [0.0, 0.0, -0.681], [0.0, 3.854, -0.681], [0.0, 7.708, -0.681], [-3.854, 3.854, -0.681], [-3.854, 9.634, 0.681], [0.0, 1.927, 0.681], [0.0, 5.781, 0.681], [0.0, 9.634, 0.681], [-3.854, 5.781, 0.681], [-1.927, 5.781, 2.044], [-1.927, 9.634, 2.044], [-5.781, 5.781, 2.044], [1.927, 5.781, 2.044], [-1.927, 1.927, 2.044], [-1.927, 7.708, 3.406], [-5.781, 3.854, 3.406], [1.927, 3.854, 3.406], [1.927, 7.708, 3.406], [-1.927, 3.854, 3.406], [0.0, 3.854, 4.769], [0.0, 7.708, 4.769], [-3.854, 3.854, 4.769], [-3.854, 7.708, 4.769], [-3.854, 11.561, 4.769], [-0.001, 5.779, 6.114], [0.037, 9.634, 6.142], [-3.918, 5.767, 6.132], [-3.795, 9.647, 6.134], [-0.037, 1.926, 6.14], [-1.962, 5.82, 7.415], [1.958, 5.742, 7.424], [-1.846, 9.673, 7.516], [-5.863, 5.744, 7.519], [-1.925, 1.922, 7.551], [-1.944, 7.711, 8.808], [-5.768, 7.699, 8.822], [-1.954, 3.964, 8.916], [1.973, 7.592, 8.93], [-5.79, 3.856, 8.972], [-0.073, 7.31, 10.151], [0.072, 4.277, 10.162], [-1.995, 1.927, 10.215], [-3.856, 7.703, 10.251], [-3.908, 4.542, 10.28], [-3.798, 10.834, 10.312], [-2.77, 6.138, 12.052], [2.664, 5.431, 12.063], [-2.354, 8.862, 12.095], [-5.819, 3.867, 12.1], [-5.458, 6.574, 12.107], [-0.049, 5.791, 12.136], [-0.459, 3.076, 12.274], [3.017, 8.164, 12.289], [0.361, 8.498, 12.287], [-3.11, 3.408, 12.307], [-1.25, 7.3, 14.084], [1.137, 4.278, 14.091], [-3.519, 10.406, 14.109], [-3.906, 7.714, 14.084], [-4.286, 5.029, 14.116], [0.752, 1.542, 14.168], [-0.852, 10.033, 14.179], [1.479, 6.943, 14.202], [-1.576, 4.629, 14.208], [-1.974, 1.932, 14.253], [-2.372, 8.869, 16.182], [3.041, 8.088, 16.212], [-3.142, 3.485, 16.212], [-5.437, 6.564, 16.181], [-0.049, 5.788, 16.198], [-5.832, 3.863, 16.2], [-0.416, 3.101, 16.209], [-2.751, 6.182, 16.191], [2.651, 5.397, 16.189], [0.317, 8.474, 16.208], [-0.825, 10.025, 18.234], [0.723, 1.552, 18.235], [-1.593, 4.625, 18.233], [-3.91, 7.719, 18.238], [1.492, 6.942, 18.243], [-1.975, 1.927, 18.237], [-4.293, 5.026, 18.232], [1.112, 4.247, 18.247], [-1.209, 7.328, 18.24], [-3.517, 10.411, 18.244], [0.333, 8.482, 20.293], [-5.817, 3.88, 20.282], [-0.438, 3.08, 20.284], [-2.744, 6.168, 20.256], [2.641, 5.399, 20.286], [-3.143, 3.466, 20.269], [-5.448, 6.557, 20.284], [-0.057, 5.783, 20.28], [-2.365, 8.886, 20.255], [3.039, 8.103, 20.281]]}, "structure_relaxed_in_r2scan": {"lattice_angstrom": [[3.854, 7.707, 0.0], [-7.707, 3.854, 0.0], [1.658, -3.788, 35.47]], "species": ["Nb", "Nb", "Nb", "Nb", "Nb", "Pd", "Pd", "Pd", "Pd", "Pd", "P", "P", "Pd", "Pd", "Pd", "Pd", "Pd", "Pd", "Pd", "Pd", "P", "Pd", "Ga", "Ga", "Ga", "Ga", "Ga", "Pd", "Pd", "P", "P", "P", "P", "P", "Ga", "Ga", "Ga", "Ga", "Ga", "P", "P", "P", "P", "P", "Ga", "Ga", "Ga", "Ga", "Ga", "P", "P", "P", "P", "P", "Ga", "Ga", "Ga", "Ga", "Ga", "P", "P", "P", "P", "P", "Ga", "Ga", "Ga", "Ga", "Ga", "P", "P", "P", "P", "P", "Ga", "Ga", "Ga", "Ga", "Ga", "P", "P", "P", "P", "P", "Ga", "Ga", "Ga", "Ga", "Ga", "P", "P", "P", "P", "P", "Ga", "Ga", "Pd", "Ga", "Ga", "Ga", "Pd", "Pd", "Pd", "Pd", "Pd", "Pd", "Pd", "Pd", "Pd", "Pd", "Pd", "Pd", "Pd", "Nb", "Pd", "Nb", "Nb", "Nb", "Nb", "Pd", "Pd", "Pd", "Pd", "Pd", "Pd", "Pd", "Pd", "Pd", "Pd", "Pd", "Pd", "Pd", "Pd", "Pd", "Pd", "Nb", "Nb", "Nb", "Nb", "Nb", "Pd", "Pd", "Pd", "Pd", "Pd", "Pd", "Pd", "Pd", "Pd", "Pd"], "cartesian_positions_angstrom": [[-4.001, 3.034, -13.221], [-3.305, 8.378, -13.302], [2.157, 7.598, -13.282], [-6.318, 6.152, -13.223], [-0.904, 5.351, -13.188], [-1.251, 2.69, -13.132], [-6.813, 3.538, -13.127], [-3.614, 5.688, -13.137], [1.783, 4.993, -13.104], [-0.549, 8.068, -13.034], [-1.956, 9.683, -11.674], [-2.466, 1.409, -11.478], [-4.822, 7.247, -11.204], [0.229, 3.92, -11.13], [-5.251, 4.503, -11.138], [-2.505, 4.067, -11.152], [-2.069, 6.826, -11.153], [0.729, 6.566, -11.07], [-4.248, 9.934, -10.972], [-0.206, 1.226, -10.91], [-3.699, 5.704, -9.857], [-0.4, 8.923, -9.959], [-0.843, 5.562, -9.182], [-6.499, 5.828, -9.022], [-2.614, 9.97, -9.014], [2.0, 5.776, -8.975], [-1.756, 1.811, -8.919], [-3.834, 3.639, -8.655], [-3.647, 7.75, -8.527], [-1.35, 7.698, -8.103], [-1.707, 3.865, -7.655], [1.756, 3.834, -7.619], [-5.937, 4.008, -7.524], [1.973, 7.648, -7.482], [0.018, 7.722, -6.177], [-3.821, 3.867, -6.158], [-4.011, 7.704, -6.118], [-0.044, -0.008, -6.081], [-0.011, 3.847, -6.06], [-3.854, 1.927, -4.769], [-3.854, 5.781, -4.769], [-3.854, 9.634, -4.769], [0.0, 1.927, -4.769], [0.0, 5.781, -4.769], [1.927, 5.781, -3.406], [-1.927, 1.927, -3.406], [-1.927, 5.781, -3.406], [-1.927, 9.634, -3.406], [-5.781, 5.781, -3.406], [1.927, 7.708, -2.044], [-1.927, 3.854, -2.044], [-1.927, 7.708, -2.044], [-5.781, 3.854, -2.044], [1.927, 3.854, -2.044], [-3.854, 7.708, -0.681], [0.0, 0.0, -0.681], [0.0, 3.854, -0.681], [0.0, 7.708, -0.681], [-3.854, 3.854, -0.681], [-3.854, 9.634, 0.681], [0.0, 1.927, 0.681], [0.0, 5.781, 0.681], [0.0, 9.634, 0.681], [-3.854, 5.781, 0.681], [-1.927, 5.781, 2.044], [-1.927, 9.634, 2.044], [-5.781, 5.781, 2.044], [1.927, 5.781, 2.044], [-1.927, 1.927, 2.044], [-1.927, 7.708, 3.406], [-5.781, 3.854, 3.406], [1.927, 3.854, 3.406], [1.927, 7.708, 3.406], [-1.927, 3.854, 3.406], [0.0, 3.854, 4.769], [0.0, 7.708, 4.769], [-3.854, 3.854, 4.769], [-3.854, 7.708, 4.769], [-3.854, 11.561, 4.769], [0.0, 5.781, 6.119], [0.042, 9.632, 6.142], [-3.917, 5.765, 6.131], [-3.791, 9.65, 6.13], [-0.04, 1.931, 6.138], [-1.965, 5.819, 7.43], [1.964, 5.752, 7.43], [-1.844, 9.665, 7.522], [-5.866, 5.752, 7.521], [-1.924, 1.93, 7.573], [-1.956, 7.712, 8.812], [-5.748, 7.706, 8.81], [-1.959, 3.97, 8.943], [1.994, 7.601, 8.942], [-5.787, 3.857, 8.955], [-0.072, 7.276, 10.146], [0.101, 4.325, 10.163], [-2.014, 1.936, 10.237], [-3.859, 7.708, 10.272], [-3.948, 4.546, 10.326], [-3.755, 10.83, 10.354], [-2.766, 6.139, 12.061], [2.668, 5.435, 12.061], [-2.354, 8.862, 12.097], [-5.816, 3.866, 12.128], [-5.449, 6.577, 12.097], [-0.048, 5.797, 12.149], [-0.445, 3.078, 12.251], [3.018, 8.176, 12.264], [0.347, 8.502, 12.272], [-3.109, 3.399, 12.29], [-1.257, 7.303, 14.08], [1.154, 4.273, 14.076], [-3.526, 10.404, 14.092], [-3.903, 7.719, 14.093], [-4.274, 5.036, 14.101], [0.756, 1.556, 14.157], [-0.851, 10.025, 14.169], [1.464, 6.958, 14.179], [-1.557, 4.62, 14.188], [-1.966, 1.933, 14.222], [-2.373, 8.871, 16.168], [3.041, 8.094, 16.191], [-3.135, 3.482, 16.192], [-5.432, 6.564, 16.166], [-0.046, 5.788, 16.188], [-5.83, 3.862, 16.169], [-0.41, 3.099, 16.189], [-2.75, 6.179, 16.174], [2.655, 5.401, 16.169], [0.322, 8.476, 16.19], [-0.823, 10.026, 18.201], [0.727, 1.552, 18.207], [-1.59, 4.62, 18.205], [-3.909, 7.719, 18.209], [1.501, 6.946, 18.218], [-1.965, 1.928, 18.202], [-4.295, 5.032, 18.197], [1.11, 4.257, 18.222], [-1.205, 7.328, 18.208], [-3.513, 10.407, 18.211], [0.345, 8.483, 20.261], [-5.822, 3.876, 20.257], [-0.431, 3.089, 20.258], [-2.745, 6.16, 20.207], [2.646, 5.406, 20.261], [-3.153, 3.455, 20.226], [-5.455, 6.562, 20.25], [-0.048, 5.791, 20.252], [-2.356, 8.887, 20.223], [3.052, 8.108, 20.253]]}}], "notes_on_the_results": {"notes": ["in cells 1 and 2 the two interfaces together are rich in the semiconductor's anions, as the search could choose among a face's endings and add atoms; a real contact with fewer to draw on could have another barrier", "in 1 of its 3 cells the two crystals have mixed, so the interface isn't abrupt: the barrier there is that of the mixed layer found, and not of the contact's own crystal and face, and the interface energy includes the heat of that reaction, as far as this thin cell and short search let it go", "the search could add or remove atoms at the chemical potentials given, as if from a reservoir, and the interface energy includes what that gained; had the two crystals been their only source, with pure elements left over, the same cells would give 1.12 J/m², or less if those elements reacted in turn"]}, "run_times": ["structure search with the learned potential PET-MAD, 3 runs (124 to 150 atoms): 547 to 1,677 s each on 16 vCPUs (AMD EPYC, Intel Xeon).", "r²SCAN relaxation in our DFT code, 3 runs (124 to 150 atoms): 142 to 352 s each on 16 vCPUs (AMD EPYC).", "r²SCAN single point in our DFT code (124 atoms): 702 s on 16 vCPUs (AMD EPYC).", "r²SCAN single point in our DFT code, 2 runs (124 to 150 atoms): 298 to 299 s each on 16 vCPUs (AMD EPYC)."]}